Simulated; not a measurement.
{"film": "amorphous In–Ga–Zn oxide (In:Ga:Zn = 4:2:3)", "defect": "one F in place of an O", "series": "F atoms in place of O in amorphous In–Ga–Zn oxide (In:Ga:Zn = 4:2:3), from site to site", "method": "Plane-wave PAW DFT in our DFT code, at the one k-point (¼, ¼, ¼) and at the film's own fixed lattice. r²SCAN found the structures, with the middle of a smooth cutoff at 330 eV in the searches and then at 540 eV. HSE06, DD-PBE0 and HISS are single points at those structures, at 510 eV. DD-PBE0 has 1/ε∞ = 0.267 of exact exchange, by the film's calculated ε∞, and HISS is a double range-separated hybrid. An even number of electrons was relaxed without spin, and then tested for a lower magnetic state in r²SCAN, but not in the hybrids. \"HSE06, relaxed\" is no single point, but has each structure converged again in HSE06. At each charge DFT relaxed starting structures about the site. Where a first round of those gave a form of the wanted sort, with an even number of electrons, a learned potential proposed more. The lowest form of that sort was taken, which needn't be the lowest in the cell. Where hops were searched, it then settled, step by step, into any lower minimum that it reaches with its charge kept, either over less than 0.2 eV or, if that minimum is no hop away, by a way no higher than its lowest hop. The film wasn't annealed about it. At +1 it's the ion F⁻ at the chosen O's site, or within 2.5 Å of it. At −1, r²SCAN searched for a form that traps two further electrons on metals, of which one lies within 4.2 Å of that site or of the ion. Where there is none, or the level (+1/−1) lies over the conduction edge, it's a shallow donor as far as this search shows, and any such trap is at most metastable. Its starts had the ion at or beside its site, so that form and level are for an ion that has had no time to diffuse away. Parting into a neutral vacancy and a distant ion is often lower, and is estimated apart, where both were calculated. That adds the vacancy's formation energy to that of the added ion that is its cell's lowest in r²SCAN, with no interaction or barrier. Charge 0 wasn't searched, since all three traps of one electron that we tested gave it to the band in a larger cell. A formation energy has the Fermi level at the same method's conduction edge, counts F from ½F₂ and O from ½O₂ at rest, and has Kumagai and Oba's correction for a charge's images. A level (q/q′) is the Fermi level at which those charges' lowest forms tie. Unless they say otherwise, levels are counted from the same method's conduction edge in the perfect cell, with its atoms at rest, so a positive one is in the band. The valence edge is that cell's highest filled level, and a level under it means that the holes would rather be in the band. Two charges' forms may lie at different places, and what is calculated from both then includes the energy of that move. The edges are from a 2×2×2 mesh through Γ. Electrons that spread over more than a quarter of the atoms are the band's, and give no value. Atoms' charges and spins, lengths and harmonic wavenumbers are r²SCAN's, the last with all but the defect's own atoms held. A free energy adds the ideal gases, those atoms' modes and an O₂'s spin states, less the chosen O's three modes for each O of the film that those atoms include or replace, and no other change in the film's vibrations or edges. To see whether the glass itself had relaxed, each of r²SCAN's forms was undone and relaxed, which can miss a gain. A form one hop away wasn't, and may include one. It's the end of a hop that was recorded, and others may end lower. In, Ga and Zn count as bonded to O, F or N within 2.65, 2.35 and 2.5 Å, and to Cl within 0.35 more. Two anions are bonded within 2.1 Å, or 2.3 with Cl. A metal's count of O leaves out an added O₂. Its bond to O is broken or made if it passes that length by 0.15 Å on both sides. Coordinates are in Å from the middle of the defect's anions, or from the O that has most of a lone hole, as are a form's distances to the chosen site and to other forms. The film's change leaves out any atom that is added or taken out, with its bonds.", "film's_making": "The film is modelled by 6 cubic, periodic and stoichiometric cells of 168 atoms, with no surface and no hydrogen of their own. A learned potential cooled each from a melt, at 10 K/ps from 1,900 to 700 K, at no pressure. 2 more of this film's cells were dropped for beginning to crystallise. r²SCAN relaxed the cells to zero pressure, though a cube keeps a shear stress of about 1 GPa, and aged them: it put a vacancy (neutral, and +2) or a proton at each O, or a hydride beside each metal atom, relaxed, undid that and relaxed again, and kept any form that was over 0.04 eV lower with no O–O or metal–metal bond. A wider search can still find lower ones. A sputtered or ALD film isn't made so, and its structure may differ.", "known_errors": "At 30 sites of ten such defects in three compositions, r²SCAN's search was repeated with up to twice the starts and other random shakes. Of their 55 forms, 51 kept their energy within 0.05 eV. The other four differed by 0.3 to 0.5 eV (20 to 35% of r²SCAN's mean gap), two each way, so a search can miss a lower form. The two that fell were among the five traps beside F or Cl, so the level (+1/−1) may well be too high, there by 0.15 eV. In cells four times as large, relaxed again in r²SCAN at the lower cutoff and with no new search, 55 formation energies moved by 0.13 eV, and 39 levels by 0.12 (root mean squares; both about 9% of that gap). Those of charged added O, of two holes and of two trapped electrons moved by up to 0.5. At the same structures, 16 r²SCAN levels differed in VASP by 0.04 eV, and 47 formation energies by 0.08 (root mean squares; 3 and 6% of that gap). From each method's conduction edge, 27 two-electron levels of added O, and of N, F or Cl in an O's place, lay on average 0.60 eV higher in r²SCAN than in the RPA with G₀W₀'s edge, and 0.42 higher in HSE06 (20 and 14% of G₀W₀'s gap). DD-PBE0's and HISS's differed from the RPA's by 2 and 4% of it (root mean squares).", "lab_check": "No energy or level of this defect in an amorphous film was compared with a measurement, so those and their trends with composition are unchecked. In crystals, the enthalpies of making ZnF₂ and GaF₃ from their metals' oxides and F₂, with O₂ given off, were compared with measured ones, at 298 K and with r²SCAN's harmonic modes. HSE06's were 2.5% off (0.05 eV for each F; a root mean square), within our bar of 0.2 eV, r²SCAN's and DD-PBE0's 3%, and HISS's 6%. In crystalline In₂O₃ and ZnO, r²SCAN's search found no form that traps further electrons. That agrees with measured films of In₂O₃ and (Mg,Zn)O, in which F is a shallow donor, though most of their F gives no carrier. HSE06's gap of amorphous InGaZnO₄ is 21% under measured ones, and DD-PBE0's and HISS's are 8 to 9% over.", "cell": {"atoms": "In32 Ga16 Zn24 O96", "side_Å": 13.03, "film's_density_g/cm³": 6.04}, "site": "cell 6, site 86 (InGaZn), an O that was chosen at random, apart from its cell's others", "that_O_in_the_perfect_film": {"its_metals_(and_how_many_O_each_has)": "Ga at 1.83 Å (4 O), Zn at 2.03 Å (5 O), In at 2.18 Å (6 O)", "Bader_charge_e": -1.29, "electron's_potential_energy_over_the_mean_at_O_eV": 0.31, "atoms_within_3.5_Å_of_it_xyz": "O 0.00 0.00 0.00; Ga -1.11 -1.35 -0.53; Zn -0.69 1.45 -1.24; In 0.59 0.23 2.08; Zn 1.77 2.28 0.30; O -1.49 -0.24 2.56; O -2.81 -1.01 0.29; O -2.24 2.10 0.27; O 2.62 0.77 1.50; O -1.04 -2.93 0.46; O 0.59 2.49 1.88; O -1.46 -1.68 -2.29; O 1.69 -1.75 2.07; O 0.42 1.06 -2.99; O 0.49 3.06 -1.01; O 3.00 -1.38 -0.66; O -2.33 1.24 -2.20"}, "cell's_gap_eV": {"r²SCAN": 1.01, "HSE06": 2.14, "DD-PBE0": 3.0, "HISS": 3.04, "HSE06, relaxed": 2.21}, "calculated_static_permittivity_in_the_correction": 13.1, "charges": [{"charge": "+1", "starting_structures": "26", "it_is": "a fluoride ion", "its_anions": [{"atom": "F", "its_metals_(and_how_many_O_each_has)": "Ga at 1.88 Å (3 O), Zn at 2.36 Å (4 O), In at 2.47 Å (5 O)", "Bader_charge_e": -0.79}], "from_the_chosen_site_Å": 0.13, "film's_change": {"furthest_move": "Zn by 0.30 Å"}, "atoms_within_3.5_Å_xyz": "F 0.00 0.00 0.00; Ga -1.19 -1.35 -0.54; Zn -0.79 1.79 -1.31; In 0.73 0.40 2.33; O -1.36 -0.11 2.57; O -2.79 -0.88 0.28; O -1.01 -2.80 0.55; O -2.11 2.17 0.27; Zn 1.82 2.46 0.39; O -1.36 -1.53 -2.31; O 1.69 -1.59 2.13; O 0.37 1.25 -2.88; O 2.66 0.89 1.57; O 2.97 -1.26 -0.59; O 0.62 2.59 1.95; O 0.53 3.20 -0.93", "its_own_atoms'_wavenumbers_cm⁻¹": [408, 206, 193], "formation_energy_eV": {"r²SCAN": -1.3, "HSE06": -1.12, "DD-PBE0": -0.76, "HISS": -0.82, "HSE06, relaxed": -1.05}, "of_which_the_images'_correction_in_r²SCAN_eV": 0.11, "to_add_for_a_free_energy_eV": {"against": "1 bar of F₂ and 0.2 bar of O₂", "100 °C": -0.07, "250 °C": -0.1, "400 °C": -0.13}}, {"charge": "−1", "starting_structures": "42, of which 29 shared their charge with a band, or had no bond to hold it", "it_is": "a fluoride ion, with two electrons trapped near it", "its_anions": [{"atom": "F", "its_metals_(and_how_many_O_each_has)": "Zn at 2.15 Å (4 O), In at 2.20 Å (5 O), Zn at 2.26 Å (4 O)", "Bader_charge_e": -0.81}], "trapped_electrons": {"of_the_highest_filled_level": "Ga with 2 O has 42% (and gains 1.02 e)"}, "from_the_chosen_site_Å": 0.62, "film's_change": {"furthest_move": "Ga by 1.10 Å", "move_over_0.5_Å": "1 Ga, 2 O and 2 Zn", "bonds_broken": "1 Ga–O and 1 Zn–O", "bonds_made": "2 In–O, 1 Ga–O and 2 Zn–O"}, "atoms_within_3.5_Å_xyz": "F 0.00 0.00 0.00; Zn -1.21 1.11 -1.38; In 0.35 -0.07 2.17; Zn 1.34 1.81 0.18; Ga -0.79 -2.34 -1.31; O 0.26 2.13 1.80; O 2.38 0.44 1.50; O 0.10 2.67 -1.13; O -1.73 -0.52 2.38; O -2.53 1.69 0.10; O 1.34 -2.10 1.92; O -0.14 0.74 -3.08; O 2.58 1.42 -1.25; Ga 2.83 -1.34 1.11; Zn -1.44 2.86 1.11; O 2.82 -1.82 -0.67", "its_own_atoms'_wavenumbers_cm⁻¹": [318, 218, 184], "trapped_electrons'_Kohn–Sham_level_from_the_conduction_edge_eV": {"r²SCAN": 0.02, "HSE06": -0.41, "DD-PBE0": -1.15, "HISS": -0.77, "HSE06, relaxed": -0.57}, "formation_energy_eV": {"r²SCAN": 1.15, "HSE06": 1.08, "DD-PBE0": 0.73, "HISS": 0.95, "HSE06, relaxed": 1.03}, "of_which_the_images'_correction_in_r²SCAN_eV": 0.09, "to_add_for_a_free_energy_eV": {"against": "1 bar of F₂ and 0.2 bar of O₂", "100 °C": -0.08}}], "between_the_charges'_forms_in_r²SCAN_Å": {"+1 and −1": 0.7}, "levels_from_the_conduction_edge_eV": {"(+1/−1)": {"r²SCAN": 1.22, "HSE06": 1.1, "DD-PBE0": 0.75, "HISS": 0.88, "HSE06, relaxed": 1.04}}, "stablest_of_these_charges_at_the_conduction_edge,_before_any_hop": {"r²SCAN": "+1", "HSE06": "+1", "DD-PBE0": "+1", "HISS": "+1", "HSE06, relaxed": "+1"}, "those_methods_agree_on_it": true, "formation_energy_of_this_site's_bare_vacancy,_before_any_settling_elsewhere,_by_charge_eV": {"+2": {"r²SCAN": 3.62, "HSE06": 3.85, "DD-PBE0": 4.63, "HISS": 4.97}, "0": {"r²SCAN": 3.98, "HSE06": 3.88, "DD-PBE0": 3.93, "HISS": 4.36, "HSE06, relaxed": 3.86}}, "energy_of_filling_it_from_½F₂,_with_electrons_at_the_conduction_edge_eV": {"from charge 0 to +1": {"r²SCAN": -5.28, "HSE06": -4.99, "DD-PBE0": -4.69, "HISS": -5.18, "HSE06, relaxed": -4.91}, "from charge +2 to +1": {"r²SCAN": -4.92, "HSE06": -4.96, "DD-PBE0": -5.38, "HISS": -5.79}}, "if_it_parts_into_that_vacancy_and_a_distant_ion": {"added_ions_compared_in_this_cell": 2, "formation_energy_of_the_lowest_at_−1_eV": {"r²SCAN": -3.43, "HSE06": -3.38, "DD-PBE0": -3.79, "HISS": -4.04, "HSE06, relaxed": -3.42}, "its_sum_with_the_neutral_vacancy's_eV": {"r²SCAN": 0.55, "HSE06": 0.49, "DD-PBE0": 0.14, "HISS": 0.32, "HSE06, relaxed": 0.44}, "that_sum_over_the_searched_form_at_−1_eV": {"r²SCAN": -0.6, "HSE06": -0.59, "DD-PBE0": -0.59, "HISS": -0.62, "HSE06, relaxed": -0.59}, "level_(+1/−1)_with_that_sum,_from_the_conduction_edge_eV": {"r²SCAN": 0.92, "HSE06": 0.8, "DD-PBE0": 0.45, "HISS": 0.57, "HSE06, relaxed": 0.74}}, "notes": ["At charge −1, in r²SCAN, the highest filled level lies over the conduction edge or within 0.3 eV of it, so in a larger cell the band may take its electrons.", "In r²SCAN, HSE06, DD-PBE0, HISS and relaxed HSE06 it's a shallow donor here, unless the ion can leave its site behind, and this form at −1 is at most metastable."], "note_on_the_runs": "A run of rough relaxations has up to four, with the time of all and the steps of the longest.", "run_times": ["rough r²SCAN relaxations of a search, in our DFT code, 29 runs (168 atoms): 81 to 2,126 s each on 4 vCPUs (AMD EPYC, Intel Xeon).", "relaxations with a learned potential, and not DFT (168 atoms): 8 s on one shared H100.", "r²SCAN relaxation and single point, in our DFT code, 4 runs (168 atoms): 182 to 597 s each on 8 vCPUs (AMD EPYC, Intel Xeon).", "single points in HSE06, DD-PBE0, HISS, with the search for lower states, in our DFT code, 2 runs (168 atoms): 49 to 54 s each on one H100.", "HSE06 relaxation and single point, in our DFT code, 3 runs (168 atoms): 25 to 31 s each on one H100.", "r²SCAN force constants by finite differences, in our DFT code, 3 runs (168 atoms): 187 to 255 s each on 8 vCPUs (AMD EPYC, Intel Xeon).", "the molecule F₂ in each method, with its modes, in our DFT code (2 atoms): 270 s on 8 vCPUs (AMD EPYC).", "the molecule O₂ in each method, in our DFT code (2 atoms): 291 s on 8 vCPUs (AMD EPYC).", "rough r²SCAN relaxations of a search, in our DFT code (168 atoms): 51 s on 8 vCPUs (AMD EPYC).", "single points in HSE06, DD-PBE0, HISS, with the search for lower states, in our DFT code (168 atoms): 53 s on one H200.", "single points in r²SCAN, HSE06, DD-PBE0, HISS, with the search for lower states, in our DFT code (168 atoms): 136 s on one H200.", "single points in HSE06, with the search for lower states, in our DFT code (168 atoms): 36 s on one H200."]}